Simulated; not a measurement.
{"formula": "FeCo2GaN", "space_group": "P4/mmm", "property": "orbital make-up of the electronic states", "method": {"name": "r²SCAN, with Löwdin's projections of the states", "program": "our DFT code", "known_error": "In our tests on 61 crystals, our DFT code and VASP agreed within 0.05 eV on a centre and 1 point on a share nine times in ten, but another choice of orbitals often changes a share by 10 to 60% of itself, and typically moves a centre by 0.1 eV, or by 0.3 for an early metal's d and 0.7 for a metal's p."}, "notes": ["Our DFT code projects the states on free atoms' orbitals, made orthogonal by Löwdin's method, and our own script averages over energy, so counts and shares are approximate.", "A shell's centre is the mean energy of the middle 80% of its filled states, over all its element's atoms, and its marks are the means around their 10% and 90% points. Its count includes its share of the bonds, so a formally empty shell has one too.", "What a shell has below the lowest energy that is counted, as in the 2s bands of N, O and F, is left out, so its count can be short.", "Energies are from the Fermi level, and states are counted down to −12 eV, or −17 for Ga 4s. A shell may have gaps between its marks, so its centre is a mean and needn't be a level. Weight in a distant band can pull a mark far out, and the centre too.", "Densities of states are of both spins, and are converged to about 5%, except beside narrow peaks and in dips. Those at the Fermi level are averaged over about 0.1 eV, so beside a steep edge they take in its tail.", "The rest of the states lies in shells that aren't named, such as most elements' outer s, or in no orbital, as between the atoms. Most metals' empty p shells aren't projected on, so their neighbours' counts and shares take in part of that weight.", "The remaining notes are on the crystal's structure and ground state.", "r²SCAN can give a metal moments that are too large, or that the real one lacks, and can choose the wrong order.", "r²SCAN puts the magnetic metals Cr, Fe and Co too low in energy beside many of their compounds, so this crystal's energy above the hull may be too high."], "caution": "The crystal's structure or ground state is in some doubt; see the notes after the results.", "structure": {"cell": {"a": 3.721, "c": 3.787}, "sites": [["Fe", "1a", 0, 0, 0], ["Co", "2e", 0, 0.5, 0.5], ["Ga", "1c", 0.5, 0.5, 0], ["N", "1b", 0, 0, 0.5]], "relaxed_in": "r²SCAN", "starting_structure": "a calculated one from the Alexandria database"}, "values": {"filled_shells": {"Fe 3d": {"electrons_per_atom": 6.7, "centre_eV": -2.8, "lower_mark_eV": -5.9, "upper_mark_eV": -0.6}, "Co 3d": {"electrons_per_atom": 7.8, "centre_eV": -2.02, "lower_mark_eV": -5.1, "upper_mark_eV": -0.6}, "Ga 4s": {"electrons_per_atom": 1.3, "centre_eV": -7.9, "lower_mark_eV": -9.6, "upper_mark_eV": -4.8}, "Ga 4p": {"electrons_per_atom": 2.5, "centre_eV": -4.0, "lower_mark_eV": -7.4, "upper_mark_eV": -1.8}, "N 2p": {"electrons_per_atom": 4.2, "centre_eV": -7.23, "lower_mark_eV": -9.0, "upper_mark_eV": -4.0}}, "states_at_the_fermi_level_per_eV_per_atom": 0.38, "mean_states_per_eV_per_atom_in_ranges_from_the_fermi_level": {"−1.5 to 0 eV": 1.2, "−0.3 to 0 eV": 0.42, "0 to 0.3 eV": 0.35, "0 to 1.5 eV": 0.61}, "shares_at_the_fermi_level_percent": {"Co 3d": 61, "Fe 3d": 21, "N 2p": 8, "Ga 4p": 5, "Ga 4s": 2, "the rest": 4}, "states_at_the_fermi_level_per_eV_per_atom_of_its_element": {"Fe 3d": 0.4, "Co 3d": 0.58, "Ga 4s": 0.037, "Ga 4p": 0.096, "N 2p": 0.15}}, "ground_state": {"method": "r²SCAN", "program": "our DFT code", "energy_above_hull_meV_per_atom": 269, "magnetic_order": "antiferromagnetic"}, "notes_on_the_results": {"notes": ["Within 1.5 eV of the Fermi level the density of states, per eV and atom and averaged over about 0.1 eV, is highest (1.83) at −1.40 eV. It stays above half of that from −2.03 to −0.33 eV, which reaches beyond those 1.5 eV. Within 1.5 eV of the Fermi level it is lowest (0.27) at +0.50 eV.", "The remaining notes are on the crystal's structure and ground state.", "In its magnetic order, a distortion shifts atoms by up to 0.03 Å, which is averaged out in the structure that is given."]}, "run_times": {"this_property": ["Our DFT code, r²SCAN single point with density of states (10 atoms, 500 k-points, 2,916-point k-mesh for the density of states, spin-polarised): 30 s on 16 vCPUs (AMD EPYC)."]}}